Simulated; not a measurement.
{"property": "adsorption energy", "adsorbate": "HfCp(NMe2)3", "adsorbate_name": "(cyclopentadienyl)tris(dimethylamido)hafnium", "adsorbate_formula": "C11H23HfN3", "surface": "a free monolayer of MoS₂", "series": ["Adsorption of compounds of Hf on a free monolayer of MoS₂, changing the ligands", "Adsorption of HfCp(NMe2)3 on layered materials, changing the material"], "definition": "The energy of the slab with one adsorbate, less those of the relaxed clean slab and the free adsorbate, so that a negative one means binding. It has no zero-point, thermal or spin–orbit term.", "method": "Plane-wave PAW DFT, with a dipole correction and Gaussian smearing of 0.01 eV, extrapolated to none. r²SCAN+rVV10 relaxed the slabs at a cutoff of 570 eV with a shifted 2×2 mesh. rev-vdW-DF2, RPBE-D3, HSE06-D3 and ωB97M-V are self-consistent single points on those structures, at 510 eV (570 for ωB97M-V). D3 is the dftd3 library's, with zero damping for RPBE and Becke–Johnson damping for HSE06. The free adsorbate is in a box, at Γ, relaxed from a conformer that the learned potential OrbMol chose. The DFT code's cutoffs are the middle of a smooth edge, and its single points have its search for lower electronic states. The slab's runs have no spin, and that with the adsorbate was tested for a magnetic state.", "slab": "The sheet has the bulk crystal's lattice, and one atom is held so that it can't drift. Its cell has 32 S and 16 Mo, and one adsorbate on one side, which is 0.72 per nm².", "search": "The learned potential PET-MAD with D3 and another learned potential proposed poses from 240 starts and 48 further moves. DFT took a few steps in 14 trials, and went on to relax 4. The search was for the whole molecule, and didn't look for its reactions, whose products may lie much lower. A further search with PET-MAD, from 80 more starts, let the molecule's ligands slip on its metal, and DFT's trials include its best whole poses. Starts were put in contact, so a barrier may lie between the gas and a structure here.", "known_errors": "Against 9 measured energies of hydrocarbons, N₂ and CO on graphite or graphene, r²SCAN+rVV10 passed our check. It missed them by 0.01 eV on average (3% of their mean), and changes between like cases by 0.02 eV (7%). The other methods' errors in the energies were 6% in rev-vdW-DF2 and 6% in RPBE-D3. None of those adsorbates had Hf, so this case counts as unchecked. In 76 adsorptions of molecules on silicon and, less often, its oxide and nitride, mostly weak ones, the mean differences from our values corrected to CCSD(T) were 8% (0.05 eV) for r²SCAN+rVV10, 10% for rev-vdW-DF2, 12% for ωB97M-V, 15% for RPBE-D3 and 17% for HSE06-D3. In 70 random cases, two searches that were at least as thorough as this one differed by over 0.05 eV in five (by up to 1.2 eV, or about 50%), and in a sixth only one of them found a minimum with the molecule whole. So a lower structure is missed in a few per cent or more. In 25 cases, 1.3 to 2 times the area moved the energy by 0.02 eV on average (1%), and 0.19 at most. In 27 cases on nine crystalline faces, a slab half as thick again moved it by 0.01 eV on average (1%) and 0.08 at most, but on rutile TiO₂(110) the thickness moved it by up to 0.3 eV (12%).", "adsorption_energy_eV": {"r²SCAN+rVV10": -0.75, "rev-vdW-DF2": -0.71, "RPBE-D3": -0.84, "HSE06-D3": -1.07, "ωB97M-V": -0.91}, "agreement": "The 5 functionals agree on the sign. They span 0.36 eV, or 48% of r²SCAN+rVV10's value.", "log10_of_the_desorption_rate_per_s": {"about": "Only an estimate, which takes the binding energy for the barrier. Its prefactor of 1e16 per second is assumed, and could be off by two or three powers of ten. Each 0.1 eV of error in the energy is about another, and r²SCAN+rVV10 mostly binds too strongly, so the true rate is probably higher, and may lie outside the range. A reaction may come first.", "150 °C": {"r²SCAN+rVV10": 7, "range_over_the_functionals": [3, 8]}, "300 °C": {"r²SCAN+rVV10": 9, "range_over_the_functionals": [7, 10]}}, "in_r²SCAN+rVV10": {"geometry": {"about": "A bond here is a distance within 0.4 Å of the sum of two covalent radii, or 0.3 Å with H.", "binding": "No atom of it is within bonding distance of the surface, and it has no ordinary hydrogen bond.", "pair_that_comes_nearest_to_a_bond_ang": {"adsorbate H to surface S": 2.79}, "height_of_its_lowest_C_over_the_outermost_S_ang": 3.17, "its_most_changed_bonds_free_and_adsorbed_ang": {"Hf–C": [[2.535, 2.482], [2.559, 2.507], [2.537, 2.56], [2.512, 2.507]], "Hf–N": [[2.042, 2.064], [2.036, 2.05], [2.047, 2.042]]}, "largest_move_in_the_slab_but_for_H_ang": {"S": 0.01}, "shortest_distance_to_its_periodic_images_ang": 5.18}, "parts_of_the_energy_eV": {"straining_the_slab": 0.0, "straining_the_adsorbate": 0.04, "between_its_periodic_images_without_the_slab": -0.01, "joining_the_two_in_those_shapes": -0.78}, "rVV10's_term_within_the_whole_eV": -0.63, "bader_charges_e": {"net_on_the_adsorbate's_atoms": 0.04}, "dipole_of_the_free_adsorbate_debye": 0.21, "shift_of_the_vacuum_level_on_adsorption_eV": -0.23, "structure": {"about": "In Å, from the slab's nearest atom, with z along the outward normal.", "cell_ang": [[12.693, 0.0, 0.0], [-6.346, 10.992, 0.0], [0.0, 0.0, 27.0]], "adsorbate": ["Hf 3.27 -2.33 4.44", "C 3.83 -4.60 3.41", "C 4.32 -4.58 4.74", "C 3.21 -4.51 5.61", "C 2.04 -4.47 4.82", "C 2.42 -4.53 3.46", "H 4.42 -4.65 2.51", "H 5.36 -4.61 5.03", "H 3.26 -4.48 6.69", "H 1.03 -4.40 5.20", "H 1.76 -4.51 2.61", "C 5.38 -0.17 4.03", "N 5.08 -1.57 3.79", "C 6.23 -2.20 3.18", "H 6.33 -0.05 4.57", "H 5.47 0.39 3.08", "H 4.60 0.30 4.63", "H 6.06 -3.25 2.95", "H 6.51 -1.69 2.24", "H 7.12 -2.13 3.84", "C 2.01 -0.86 6.90", "N 3.19 -1.37 6.24", "C 4.32 -1.42 7.15", "H 1.17 -0.82 6.21", "H 1.72 -1.49 7.76", "H 2.18 0.15 7.30", "H 4.13 -2.07 8.02", "H 5.21 -1.79 6.64", "H 4.56 -0.42 7.55", "C 0.29 -1.87 3.29", "N 1.63 -1.43 3.60", "C 1.73 0.01 3.41", "H 0.01 -1.63 2.26", "H 0.19 -2.95 3.42", "H -0.45 -1.38 3.94", "H 2.74 0.38 3.61", "H 1.04 0.55 4.08", "H 1.47 0.30 2.38"], "nearest_atoms_of_the_slab": ["S 0.00 0.00 0.00", "S 6.35 0.00 0.01", "S 7.94 -2.75 0.01", "S 3.17 -5.50 0.00", "S 3.18 -0.01 0.01", "S 1.59 -2.75 0.01", "S -1.58 -2.75 0.01", "S 4.76 -2.75 0.01", "S 6.35 -5.50 0.01", "S 0.00 -5.50 0.01", "S 1.59 2.74 0.01", "Mo 6.35 -1.84 -1.54", "Mo 0.00 -1.83 -1.55"]}}, "orbital_levels_from_the_vacuum_eV": {"about": "A thin slab's edges differ from a thick crystal's, and may be those of either face. An empty level within 1.2 eV of the vacuum is left out.", "r²SCAN+rVV10": {"clean_slab_over_the_whole_zone": {"highest_filled": -6.16, "lowest_empty": -4.4}, "free_adsorbate": {"highest_filled": -4.55}, "clean_slab_on_the_mesh": {"highest_filled": -6.19, "lowest_empty": -4.34}, "with_the_adsorbate_on_the_mesh": {"highest_filled": -4.69, "lowest_empty": -4.11, "shares_of_those_on_the_adsorbate": [0.99, 0.0]}}, "HSE06": {"clean_slab_over_the_whole_zone": {"highest_filled": -6.38, "lowest_empty": -4.23}, "free_adsorbate": {"highest_filled": -5.15}, "clean_slab_on_the_mesh": {"highest_filled": -6.44, "lowest_empty": -4.16}, "with_the_adsorbate_on_the_mesh": {"highest_filled": -5.26, "lowest_empty": -4.04, "shares_of_those_on_the_adsorbate": [0.99, 0.0]}}}, "runs_below": "They are those on the slab with its adsorbate, and any that ran out of memory. The references' had like inputs, and are left out with their warnings. The first steps were stopped after six on purpose, which the DFT code can call a failure.", "run_times": ["run in the DFT code that needed more memory, 3 runs: 83 to 398 s each on 8 vCPUs (AMD EPYC).", "relaxations with a learned potential, and not DFT (86 atoms): 37 s on one shared H100.", "search for poses with the learned potential PET-MAD-S 1.6.0 and D3, 2 runs (86 atoms): 1,319 to 1,355 s each on 16 vCPUs (AMD EPYC).", "r²SCAN+rVV10 first steps from several poses in the DFT code, 4 runs (86 atoms): 397 to 1,048 s each on 8 vCPUs (AMD EPYC).", "r²SCAN+rVV10 relaxation, 6 runs (86 atoms): 78 to 480 s each on 8 vCPUs (AMD EPYC).", "r²SCAN+rVV10 single point, 2 runs (86 atoms): 520 to 578 s each on 16 vCPUs (AMD EPYC).", "rev-vdW-DF2 and RPBE single points (86 atoms): 104 s on 8 vCPUs (AMD EPYC).", "HSE06 single point (86 atoms): 20 s on one H200.", "ωB97M-V single point (86 atoms): 52 s on one H200."]}